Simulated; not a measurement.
{"formula": "MnP3O9", "space_group": "Pccn", "property": "altermagnetism and spin splitting", "method": {"name": "r²SCAN+U (U = 1.7 eV on Mn)", "program": "dft", "known_error": "Its classing of a given order agreed with a second analysis for all 137 antiferromagnets in our tests, and r²SCAN overstated the largest splitting by 40% in the one metal that we set against photoemission (Yang et al., arXiv:2405.12575)."}, "notes": ["These values belong to the calculated collinear order, which may well not be the real one, and another order would have others.", "In the calculated order, spins are opposed in all of the Mn–Mn pairs at 5.82 Å and in none at 6.25 Å. The real crystal's pattern can be another.", "The remaining notes are on the crystal's structure and ground state.", "In our tests on oxides, the gap in r²SCAN with a U missed measured ones by 0.5 eV on average, and was about as often too wide as too narrow.", "r²SCAN+U can choose the wrong magnetic order, or give one to a crystal that really has none."], "caution": "Some of these results are doubtful; see the notes after them.", "values": {"is_altermagnet": true, "largest_spin_moment_within_a_sphere_μB": 3.35, "wave_type": "d", "mean_splitting_in_the_top_1_eV_of_filled_states_eV": 0.016, "mean_splitting_in_the_bottom_1_eV_of_empty_states_eV": 0.12, "largest_splitting_in_those_filled_states_eV": 0.098, "is_clearly_below_other_sorts_of_order": false, "best_other_order_less_best_altermagnet_meV_per_magnetic_atom": 0.3}, "structure": {"cell": {"a": 6.407, "b": 10.729, "c": 9.71}, "sites": [["Mn", "4a", 0, 0, 0], ["P", "4c", 0.25, 0.25, 0.0834], ["P", "8e", 0.1333, 0.6357, 0.7855], ["O", "4d", 0.25, 0.75, 0.2119], ["O", "8e", 0.0932, 0.1925, 0.6903], ["O", "8e", 0.1095, 0.5338, 0.6809], ["O", "8e", 0.1518, 0.1525, 0.995], ["O", "8e", 0.2345, 0.6016, 0.9167]], "relaxed_in": "r²SCAN+U (U = 1.7 eV on Mn)", "starting_structure": "a calculated one from the Open Quantum Materials Database"}, "ground_state": {"method": "r²SCAN+U", "program": "dft", "energy_above_hull_meV_per_atom": 0, "magnetic_order": "antiferromagnetic"}, "notes_on_the_results": {"notes": ["It is an altermagnet, of d-wave type. No translation or inversion takes one spin's atoms to the other's, but a twofold screw rotation does. So the two spins' bands are split, with a sign that changes across two surfaces through Γ. Of the orders that were searched, the best that isn't an altermagnet lies within 0.5 meV per Mn of it, which is too close to rank. That compares the best order of each sort on the structure and k-points of the search's rougher runs, and so leaves out what each gains by relaxing. An order that alternates from cell to cell is no altermagnet. For each of the 7 distinct ways to double the cell, the one that is most like this order was also run, with no atom moved from this order's own relaxed structure. The lowest of those, which alternates across the (001) planes, lies within 0.5 meV per Mn of it, which is too close to rank. The energy that is given for the best other order counts the lowest of the doubled cells too.", "The splittings leave out spin–orbit coupling, and are between each band and the same band of the other spin at its k-point. A mean splitting is over a mesh of 251 k-points that is skewed to keep off the planes where symmetry allows no splitting. The largest splitting found in the top 1 eV of the filled states is 0.098 eV, between −0.23 and −0.14 eV from the valence top, at a point near k = (0.27, 0.24, 0.22). Bands are paired in order of energy, which understates a splitting where they cross. Here k is in the reciprocal axes of the conventional cell."]}, "run_times": {"this_property": ["r²SCAN+U single point with band energies (52 atoms, 60 k-points, bands at 125 k-points, spin-polarised): 2.7 min on 16 vCPUs (AMD EPYC).", "r²SCAN+U single point, 8 runs (spin-polarised): from 28 s (52 atoms, 32 k-points) to 78 s (104 atoms, 16 k-points) on 16 vCPUs, summing to 8.1 min.", "Together these used 2.9 vCPU-hours."]}}